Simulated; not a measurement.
{"series": "Binding of CH₂N₅⁻, to give Au(III) with n × 5-aminotetrazolate, at a net charge of +3 − n", "what_changes": "the number of ligands, n", "about": "These values are gathered from the members' own records, and the series may have further members that aren't given here. A pair of members is compared in the methods that have both. The methods disagree on it if two put it in opposite orders, each by more than any stated margin, and it's otherwise too close to tell if one is within that margin. Signs are counted likewise. A percentage is null where the mean size is within the margin. Agreement between methods doesn't show that they're right.", "quantities": [{"quantity": "log₁₀ K of binding, with 12 outer waters", "methods_and_checks": ["Single points in def2-TZVPD and SMD water, with any CCSD(T) in a local approximation (DLPNO) and near its basis limit, on B3LYP-D4's structures and vibrations of the lowest forms that a learned potential proposed, at 25 °C. Any CCSD(T) has ωB97M-V's outer waters. All methods share their arrangements, which scatter by about 6 kJ/mol a solute, so small differences between members may be chance. Against 553 binding constants that were measured, or follow from measured constants, ωB97M-V's values with 12 outer waters were 2.5 powers of ten off on average (50% of their mean size), with a mean error of +1.8. The other methods' average misses were: PBE0-D3(BJ) 3.3, r²SCAN-D4 2.9, CCSD(T) 2.5 (on 131). Between like-charged cases that differ only in the ion or the ligand, the 2741 changes were off by 67% of their measured mean size, and 92% of the 1754 of a power of ten or more had the right sign. Within one oxidation state, the 2708 changes were off by 67% of their measured mean size, and 92% of the 1736 of a power of ten or more had the right sign. The check of ωB97M-V, whose marks were 2 powers of ten, 50% and 85%, was missed."], "members": [{"member": "n = 1", "note": "[Au(H₂O)₄]³⁺ + CH₂N₅⁻ ⇌ [Au(CH₃N₅)(OH)(H₂O)₂]²⁺ + H₂O.", "ωB97M-V": 17.8, "PBE0-D3(BJ)": 16.8, "r²SCAN-D4": 16.1, "CCSD(T)": 19.3}, {"member": "n = 2", "note": "[Au(CH₃N₅)(OH)(H₂O)₂]²⁺ + CH₂N₅⁻ ⇌ [Au(CH₃N₅)₂(OH)₂]⁺ + H₂O.", "ωB97M-V": 12.3, "PBE0-D3(BJ)": 11.5, "r²SCAN-D4": 11.3, "CCSD(T)": 12.4}], "agreement": {"margin": 0.5, "all methods": {"on_each_member's_sign": {"agree": 2, "disagree": 0}, "on_each_pair's_order": {"agree": 1, "disagree": 0}}, "PBE0-D3(BJ) against ωB97M-V": {"on_each_member's_sign": {"agree": 2, "disagree": 0}, "on_each_pair's_order": {"agree": 1, "disagree": 0}, "mean_difference": -0.9, "mean_absolute_difference_as_percent_of_the_mean_size": 6.0, "mean_absolute_difference_in_changes_between_members_as_percent_of_their_mean_size": 3.6}, "r²SCAN-D4 against ωB97M-V": {"on_each_member's_sign": {"agree": 2, "disagree": 0}, "on_each_pair's_order": {"agree": 1, "disagree": 0}, "mean_difference": -1.35, "mean_absolute_difference_as_percent_of_the_mean_size": 9.0, "mean_absolute_difference_in_changes_between_members_as_percent_of_their_mean_size": 12.7}, "CCSD(T) against ωB97M-V": {"on_each_member's_sign": {"agree": 2, "disagree": 0}, "on_each_pair's_order": {"agree": 1, "disagree": 0}, "mean_difference": 0.8, "mean_absolute_difference_as_percent_of_the_mean_size": 5.3, "mean_absolute_difference_in_changes_between_members_as_percent_of_their_mean_size": 25.5}}}, {"quantity": "log₁₀ K of binding, with no outer waters", "methods_and_checks": ["Single points in def2-TZVPD and SMD water, with any CCSD(T) in a local approximation (DLPNO) and near its basis limit, on B3LYP-D4's structures and vibrations of the lowest forms that a learned potential proposed, at 25 °C. Each species' form was chosen by ωB97M-V, allowing for outer waters, and so needn't be its lowest without them, or in another method. Against 553 binding constants that were measured, or follow from measured constants, ωB97M-V's values with no outer waters were 9.3 powers of ten off on average (185% of their mean size), with a mean error of +9.3. The other methods' average misses were: PBE0-D3(BJ) 10.0, r²SCAN-D4 10.1, LC-ωPBE-D3(BJ) 10.4, CCSD(T) 9.1 (on 188). Between like-charged cases that differ only in the ion or the ligand, the 2741 changes were off by 121% of their measured mean size, and 93% of the 1754 of a power of ten or more had the right sign. Within one oxidation state, the 2708 changes were off by 120% of their measured mean size, and 93% of the 1736 of a power of ten or more had the right sign. The check of ωB97M-V, whose marks were 2 powers of ten, 50% and 85%, was missed."], "members": [{"member": "n = 1", "note": "[Au(H₂O)₄]³⁺ + CH₂N₅⁻ ⇌ [Au(CH₃N₅)(OH)(H₂O)₂]²⁺ + H₂O.", "ωB97M-V": 38.3, "PBE0-D3(BJ)": 41.3, "r²SCAN-D4": 40.8, "LC-ωPBE-D3(BJ)": 40.8, "CCSD(T)": 39.8}, {"member": "n = 2", "note": "[Au(CH₃N₅)(OH)(H₂O)₂]²⁺ + CH₂N₅⁻ ⇌ [Au(CH₃N₅)₂(OH)₂]⁺ + H₂O.", "ωB97M-V": 24.7, "PBE0-D3(BJ)": 26.4, "r²SCAN-D4": 26.4, "LC-ωPBE-D3(BJ)": 27.0, "CCSD(T)": 24.8}], "agreement": {"margin": 0.5, "all methods": {"on_each_member's_sign": {"agree": 2, "disagree": 0}, "on_each_pair's_order": {"agree": 1, "disagree": 0}}, "PBE0-D3(BJ) against ωB97M-V": {"on_each_member's_sign": {"agree": 2, "disagree": 0}, "on_each_pair's_order": {"agree": 1, "disagree": 0}, "mean_difference": 2.35, "mean_absolute_difference_as_percent_of_the_mean_size": 7.5, "mean_absolute_difference_in_changes_between_members_as_percent_of_their_mean_size": 9.6}, "r²SCAN-D4 against ωB97M-V": {"on_each_member's_sign": {"agree": 2, "disagree": 0}, "on_each_pair's_order": {"agree": 1, "disagree": 0}, "mean_difference": 2.1, "mean_absolute_difference_as_percent_of_the_mean_size": 6.7, "mean_absolute_difference_in_changes_between_members_as_percent_of_their_mean_size": 5.9}, "LC-ωPBE-D3(BJ) against ωB97M-V": {"on_each_member's_sign": {"agree": 2, "disagree": 0}, "on_each_pair's_order": {"agree": 1, "disagree": 0}, "mean_difference": 2.4, "mean_absolute_difference_as_percent_of_the_mean_size": 7.6, "mean_absolute_difference_in_changes_between_members_as_percent_of_their_mean_size": 1.5}, "CCSD(T) against ωB97M-V": {"on_each_member's_sign": {"agree": 2, "disagree": 0}, "on_each_pair's_order": {"agree": 1, "disagree": 0}, "mean_difference": 0.8, "mean_absolute_difference_as_percent_of_the_mean_size": 2.5, "mean_absolute_difference_in_changes_between_members_as_percent_of_their_mean_size": 10.3}}}, {"quantity": "the product's shortest bond from the centre to that ligand, in Å", "methods_and_checks": ["B3LYP-D4 in C-PCM water, with no outer waters. Each species' form was chosen by ωB97M-V, allowing for outer waters, and so needn't be its lowest without them, or in another method."], "members": [{"member": "n = 1", "note": "In [Au(CH₃N₅)(OH)(H₂O)₂]²⁺.", "B3LYP-D4": 1.993}, {"member": "n = 2", "note": "In [Au(CH₃N₅)₂(OH)₂]⁺.", "B3LYP-D4": 2.04}]}]}